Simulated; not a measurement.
{"formula": "Zr2RhCu", "space_group": "P2_1/m", "property": "optical response and colour of a metal", "method": {"name": "r²SCAN", "program": "dft", "known_error": "In our tests on 21 metals, its reflectance near 633 nm missed the measured one by 4 percentage points in the median, but by 19 to 28 in copper, TiN and AuAl₂, and in an earlier test by 38 in VN."}, "notes": ["The spectrum is that of independent particles, without local fields or spin–orbit coupling. The free electrons' damping isn't calculated, but taken as 0.1 eV. The transitions between bands are smeared by 0.1 eV, and their lifetimes, which would smooth peaks and dips, are left out.", "A reflectance is a flat surface's at normal incidence, and the colour is that of its mirror reflection in daylight. They and ε are means over polarisations. The film is free-standing and has that mean ε, and the sunlight is AM1.5G. The sphere is far smaller than the wavelength, and a value for a range is a mean over photon energy. The dip is the lowest clear local minimum from 390 to 750 nm, and its place is only rough.", "r²SCAN puts the filled d bands of Cu too high, so any transitions from them begin too low, in a true metal by some tenths of an eV.", "The lowest plasmon is taken as the first energy at which ε₁ rises through zero with an ε₂ under 2, or under 5 if that zero is sharp. The strongest peak of energy loss can lie far higher. Over 8 eV ε₁ often grazes zero, so the plasmon can be many eV wide, and another zero could have counted. Its energy hasn't been tested against measurement."], "structure": {"cell": {"a": 5.281, "b": 4.224, "c": 6.646, "beta": 105.15}, "sites": [["Zr", "2e", 0.2122, 0.25, 0.4341], ["Zr", "2e", 0.2257, 0.25, 0.9423], ["Rh", "2e", 0.6756, 0.25, 0.7843], ["Cu", "2e", 0.6646, 0.25, 0.2923]], "relaxed_in": "r²SCAN", "starting_structure": "a calculated one from the Alexandria database"}, "values": {"unscreened_plasma_energy_of_free_electrons_eV": 3.03, "least_unscreened_plasma_energy_over_polarisations_eV": 2.86, "polarisation_of_plasmon_and_onset": "in the direction in which the crystal conducts best", "lowest_plasmon_eV": 14.48, "interband_onset_eV": null, "reflectance_percent": {"450 nm": 47, "550 nm": 51, "633 nm": 55, "650 nm": 56}, "permittivity_at_633_nm": {"ε1": -1.8, "ε2": 20}, "dip_in_reflectance": {"wavelength_nm": 470, "reflectance_percent": 47}, "interband_ε2": {"0.5 eV": 68, "0.75 eV": 54, "1 eV": 43, "1.25 eV": 33, "1.5 eV": 27, "2 eV": 19, "3 eV": 16, "5 eV": 9.9}, "plasmonic_quality_−ε1/ε2_at_633_nm": 0.09, "colour_CIELAB": {"L*": 77, "a*": 1, "b*": 4, "C*": 5}, "sunlight_absorbed_by_an_opaque_piece_percent": 42, "daylight_through_a_10_nm_film_percent": 25, "width_of_hyperbolic_range_eV": 0.0, "absorption_of_a_small_sphere_in_water_um2_per_um3": {"400 to 700 nm": 15, "700 to 1350 nm": 4.8}, "mean_interband_ε2_from_800_to_2500_nm": 44}, "ground_state": {"method": "r²SCAN", "program": "dft", "energy_above_hull_meV_per_atom": 0, "magnetic_order": "none"}, "notes_on_the_results": {"notes": ["The free electrons' plasma energy is 3.03 eV (3.2 at 9° from a, 3.0 nearly perpendicular to the ab plane and 2.9 along b). The plasmon is given for light polarised in the direction in which the crystal conducts best. That polarisation's ε₁ first rises through zero at 1.58 eV, but with an ε₂ of 23 that is too damped to count as a plasmon. The lowest zero that is sharp, or has little loss, is the plasmon at 14.48 eV.", "For light polarised in the direction in which the crystal conducts best, the ε₂ of the transitions between bands is already over 1 at 0.3 eV, the lowest energy that is looked at, so no onset is given. A clear window, in which it stays under 1 just above the plasmon, is looked for only where the plasmon lies under 5 eV.", "At 633 nm, by axis, ε is −5.6 + 23i at 5° from c, −1.6 + 18i nearly perpendicular to the bc plane and 1.9 + 19i along b. Depending on the polarisation, the reflectance runs from 51 to 61%, a contrast of 10 points.", "The absorption of a small sphere of it in water has no strong, clear peak between 0.5 and 5 eV, but rises to 54 μm² per μm³ by 5 eV. The sphere's plasmon needs ε₁ near −3.5 and a small ε₂.", "From 1.83 eV to 3.19 eV, ε₁ is negative for one polarisation and positive for another, and that is the widest of several such stretches. But to count as hyperbolic it has to be larger in size than ε₂ in both, and no such range is 0.05 eV wide. Within that stretch it comes nearest at 2.24 eV, where ε is −4.9 + 20i at 22° from c and 3.5 + 18i along b."]}, "run_times": {"this_property": ["r²SCAN single point with independent-particle optics (8 atoms, 420 k-points, 210-point k-mesh for the optics, 135 bands, k·p interpolation between the k-points): 1.8 min on 4 vCPUs (AMD EPYC)."]}}